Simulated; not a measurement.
{"formula": "TcOCl2", "space_group": "Immm", "property": "magnetic ground state among collinear orders", "method": {"name": "r²SCAN+rVV10", "program": "dft", "known_error": "On oxides and halides that come out as metals without a U in our tests, it told rightly whether a magnet has a net moment or is an antiferromagnet in 25 of 44, and gave moments to 32 of 38 that have no magnetic order. Its competing phases and elements may have used any of our builds. Put on one zero, their energies agreed within 0.13 meV per atom in nine of ten, but about one magnetic run in fifty ended in another state."}, "notes": ["The moments are spins alone, and a site's is that within a sphere whose radius is about 0.4 of its atom's shortest bond. That holds only a third to three quarters of a 4d or 5d ion's spin.", "Without a U, r²SCAN+rVV10 can turn an insulating oxide or halide with moments into a metal.", "r²SCAN+rVV10 can give a metal moments that are too large, or that the real one lacks, and can choose the wrong order."], "caution": "Some of these results are doubtful; see the notes after them.", "values": {"magnetic_order": "antiferromagnetic", "kind_of_order_is_decided_in_this_method": true, "net_moment_μB_per_formula_unit": 0.0, "site_moments_μB": {"Tc": [0.48, -0.48], "O": [0.05, -0.05, 0.0]}, "list_of_orders": [{"order": "the ground state's order (spins opposed in none of the Tc–Tc pairs at 3.36 Å, half at 3.69 Å and 3/4 at 6.49 Å)", "energy_meV_per_magnetic_atom": -24}, {"order": "spins opposed in none of the Tc–Tc pairs at 3.36 Å, half at 3.69 Å and 1/4 at 6.49 Å", "energy_meV_per_magnetic_atom": -23}, {"order": "spins opposed in none of the Tc–Tc pairs at 3.36 Å, all at 3.69 Å and half at 6.49 Å (0.6 μB on Tc)", "energy_meV_per_magnetic_atom": -13.2}, {"order": "spins opposed in none of the Tc–Tc pairs at 3.36 Å, none at 3.69 Å and all at 6.49 Å (0.4 μB on Tc)", "energy_meV_per_magnetic_atom": -0.5}, {"order": "parallel spins", "energy_meV_per_magnetic_atom": 0}]}, "structure": {"cell": {"a": 3.373, "b": 3.682, "c": 11.955}, "sites": [["Tc", "2a", 0, 0, 0], ["O", "2d", 0.5, 0, 0.5], ["Cl", "4j", 0.5, 0, 0.1445]], "relaxed_in": "r²SCAN+rVV10", "starting_structure": "a calculated one from the Alexandria database"}, "ground_state": {"method": "r²SCAN+rVV10", "program": "dft", "energy_above_hull_meV_per_atom": 76}, "notes_on_the_results": {"notes": ["By their coarse meshes of k-points, the list's energies can be several meV off.", "Spins are parallel out to 3.37 Å, and opposed in half of the Tc–Tc pairs at 3.68 Å and in half at 4.99 Å. The pairs that O bridges at over 140° are Tc–O–Tc at 3.68 Å (180°), half opposed.", "This is the lowest state found from 12 collinear starts. The list's distances and energies, per Tc, are from rougher runs with fewer k-points, on the structure relaxed from parallel spins. With the two compared states relaxed and with the full k-points, this state lies 14.6 meV per Tc below parallel spins. The list leaves out further states, from +44 up."]}}